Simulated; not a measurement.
{"formula": "PbMo2O5(SeO3)2", "space_group": "P-1", "property": "band gap", "method": {"name": "HSE06, without phonons or spin–orbit coupling, but for the values that name the coupling", "program": "dft", "known_error": "In our tests on 25 oxides of early transition metals to which it gave 2 to 4 eV, HSE06 missed the measured gap, mostly an edge of absorption, by 0.4 eV on average, and was usually too wide."}, "notes": ["HSE06's band edges were sought on its k-mesh, at points where the ground state's bands lie at or near their edges, and where its own levels pointed to a narrower gap. So a place that symmetry doesn't fix is usually taken from those bands, and is only rough.", "The change that spin–orbit coupling makes to the gap is from HSE06 made self-consistent with it.", "Coordinates of k are in the reciprocal axes of the conventional cell."], "structure": {"cell": {"a": 7.771, "b": 8.207, "c": 8.835, "alpha": 83.03, "beta": 64.94, "gamma": 66.02}, "sites": [["Pb", "2i", 0.0826, 0.2223, 0.4711], ["Mo", "2i", 0.2259, 0.9652, 0.0466], ["Mo", "2i", 0.2331, 0.3721, 0.8038], ["Se", "2i", 0.2545, 0.5534, 0.1451], ["Se", "2i", 0.2686, 0.767, 0.6843], ["O", "2i", 0.0966, 0.5218, 0.0675], ["O", "2i", 0.105, 0.9036, 0.8692], ["O", "2i", 0.1181, 0.7823, 0.1911], ["O", "2i", 0.1393, 0.6276, 0.7197], ["O", "2i", 0.167, 0.4921, 0.3409], ["O", "2i", 0.1862, 0.889, 0.5458], ["O", "2i", 0.2347, 0.1685, 0.9246], ["O", "2i", 0.2704, 0.0201, 0.2031], ["O", "2i", 0.2879, 0.2798, 0.6161], ["O", "2i", 0.4522, 0.7993, 0.9225], ["O", "2i", 0.4551, 0.3883, 0.7818]], "relaxed_in": "r²SCAN+rVV10", "starting_structure": "a measured one from the Crystallography Open Database"}, "values": {"band_gap_eV": 3.28, "gap_type": "indirect", "valence_top_at": "zone-boundary point k = (0.5, 0, 0.5)", "conduction_bottom_at": "zone-boundary point k = (0, 0.5, 0)", "least_direct_gap_eV": 3.45, "least_direct_gap_at": "near k = (0.27, −0.21, 0.32)", "band_gap_with_spin_orbit_eV": 3.25, "least_direct_gap_with_spin_orbit_eV": 3.43}, "ground_state": {"method": "r²SCAN+rVV10", "program": "dft", "energy_above_hull_meV_per_atom": 3, "band_gap_eV": 2.43, "band_gap_with_spin_orbit_eV": 2.41, "magnetic_order": "none"}, "run_times": {"this_property": ["HSE06 single point with band energies (32 atoms, 3×3×3 k-mesh, bands at 9 k-points): 40 s on 32 vCPUs (AMD EPYC).", "HSE06 single point with band energies (32 atoms, 12 k-points, bands at 2 k-points): 29 s on 16 vCPUs (AMD EPYC).", "HSE06+SOC single point with band energies (32 atoms, 12 k-points, bands at 2 k-points): 2.4 min on 32 vCPUs (AMD EPYC).", "Together these used 1.7 vCPU-hours."]}}